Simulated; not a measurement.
{"step": "Si–H → bare Si + H in a nearby bond, in a cell of charge +1", "site": "a dangling bond on Si, backed by three C", "place": "0.8 Å into the 4H-SiC from interface 1, the Si face, (0001), of 4H-SiC under SiO₂", "stack": "SiO₂ on the polar faces of 4H-SiC", "series": ["H that leaves one passivated site, to end in a nearby bond (at H183, a dangling bond on Si, backed by three C) in a stack of SiO₂ on the polar faces of 4H-SiC, by the charge", "the step X–H → bare X + H in a nearby bond, in a cell of charge +1 (X is the site's own atom), at the dangling bonds in a stack of SiO₂ on the polar faces of 4H-SiC"], "model": "The clean cell has 282 atoms and is 11.1 × 11.1 Å in the plane. It repeats 15 Å of 4H-SiC and 11 Å of amorphous SiO₂, with no vacuum. In the plane the 4H-SiC has r²SCAN's lattice constant (a = 3.078 Å). The film is one small, fully bonded network of about 2.2 g/cm³, which stands in for the glass. Interface 1 has 11 Si–O bonds to the film, with one C adatom on three Si. Interface 2 has eight C–Si and three C–O bonds to the film. The cell is one of 48 networks that were annealed by switching bonds under a model of springs, with eight H atoms on chosen sorts of site. The learned potential PET-MAD relaxed the lowest, and r²SCAN chose among eight for a low energy, a clean gap, a small field in the channel and a usual density. The cell was aged until 47 anneals and pushes with PET-MAD proposed nothing that r²SCAN put 0.01 eV lower. r²SCAN then relaxed its atoms and its period. A real interface has many local structures, and this is only one.", "method": "Plane-wave PAW DFT in our DFT code, with waves that fade out about a cutoff of 510 eV and end at 561, the one k-point (¼, ¼, ¼) and 0.01 eV of Gaussian smearing. A model of springs sketched routes for this step, with its possible partners and the sides from which they meet. A learned potential followed those, and proposed 2 routes. The meta-GGA r²SCAN took a single point at each one's top, and relaxed the ends of each, with all atoms free in a fixed lattice. It ran a climbing-image nudged elastic band of five inner images on 2 of them, and the one with about the lowest top is given, with a preference for the named bonds and for low ends. The screened hybrid HSE06 then relaxed that route's ends and band again. The values in the double range-separated hybrid HISS are single points on HSE06's structures. A charge's periodic images are removed by this study's own solution of Komsa and Pasquarello's model for layered dielectrics. A band edge is the bulk's in the same functional, lined up by the potential in its layer. Every functional's start, top and end were solved with a search for lower electronic states. This is one step at one site of one model, and another mechanism can be lower. The energies have no vibrations, tunnelling or temperature.", "known_errors": "Against 10 measured activation energies of H₂'s reaction with dangling bonds and of the H's loss, with zero-point terms, HSE06 was 0.35 eV off on average (16% of their size). That missed our marks, but beat predicting no change between like cases. The others' mean misses were: HISS 0.36 eV (17%), r²SCAN 0.39 eV (18%). At the Si and Ge of a channel, its barriers counted from H₂ in the gas were on average 0.33 eV too low (21%), and its energies to free an H atom 0.48 eV too high (18%). Some of the measured barriers count from H₂ dissolved in the oxide, which could move that first error by 0.1 eV (6%) either way. Those are all in Si, SiGe, SiC or SiO₂, and no other material's, passivant's or step's energy was checked. This stack's HSE06 barrier for holes from 4H-SiC into amorphous SiO₂, at its (0001) face, is 0.64 eV (23%) under the median of 4 laboratories' measurements, which span 1.1 eV. This stack's HSE06 barrier for electrons from the valence edge of 4H-SiC into amorphous SiO₂, at its (0001) face, is 0.72 eV (12%) under one laboratory's measurement. In 162 cases drawn at random, a wider search from another seed found a top over 0.1 eV lower in r²SCAN for 11, by up to 1.05 eV (65% of its barrier). In 124 cases, VASP's r²SCAN barrier on the same structures differed by 0.01 eV on average (0.9%).", "notes": ["In HSE06 and r²SCAN the program warned that an end may lie above its minimum, which would make the barrier from it too low.", "In HSE06 and HISS the start has spin or a change of bonds elsewhere in the stack. Its energy then depends on this thin cell, so no barrier or reaction energy uses it.", "In r²SCAN the start has a hole in the stack's own bands, or on atoms further from the site. Its energy then may depend on this thin cell, so no barrier or reaction energy uses it."], "conventions": "The reaction energy is the end's less the start's. Each is this route's own local minimum, with the reactants or the products side by side, and their lowest form can lie well under it. Atoms keep their numbers in the clean stack, but for added ones and the site's own H, which follow those, and z runs across the layers. Each near atom is given in one periodic image, so a bond may cross the cell's edge. An IAO charge is an atom's charge in our DFT code's intrinsic atomic orbitals. This thin cell's gap is wider than the bulk's, so it can hold a carrier on atoms that it would leave in a thick layer.", "bonds_in_HSE06": {"broken": ["C156–Si174", "Si171–H283"], "formed": ["C156–H283", "Si174–H283"]}, "reverse_barrier_eV": {"HSE06": 0.05, "HISS": 0.03, "r²SCAN": 0.04}, "eV over the neutral passivated site alone and a hole at the valence edge of 4H-SiC": {"end": {"HSE06": 2.05, "HISS": 1.88, "r²SCAN": 2.42}}, "paths": {"HSE06": {"distance_along_it_angstrom": [0.0, 0.91, 1.93, 3.03, 3.94, 4.97, 5.87], "uncorrected_energy_eV": [0.0, 0.8, 1.62, 1.91, 1.82, 1.85, 1.86], "lengths_angstrom": {"C156–Si174": [1.88, 1.9, 1.89, 1.93, 1.91, 2.18], "C156–H283": [2.71, 2.22, 1.18, 1.11, 1.12, 1.12, 1.11], "Si171–H283": [1.46, 1.46, 1.67, 1.68, 1.73, 1.77, 2.19], "Si174–H283": [3.36, 2.85, 2.23, 2.7, 2.89, 2.34, 1.74]}}, "r²SCAN": {"distance_along_it_angstrom": [0.0, 0.8, 1.99, 2.99, 3.78, 5.04, 5.92], "uncorrected_energy_eV": [0.0, 0.33, 1.77, 2.02, 1.94, 1.98, 1.98], "lengths_angstrom": {"C156–Si174": [1.88, 1.89, 1.91, 1.88, 1.93, 1.93, 2.35], "C156–H283": [2.71, 2.32, 1.17, 1.11, 1.12, 1.12, 1.11], "Si171–H283": [1.46, 1.44, 1.64, 1.67, 1.73, 1.77, 2.21], "Si174–H283": [3.36, 2.92, 2.28, 2.69, 2.92, 2.19, 1.69]}}}, "hydrogen's_vibrations_in_r²SCAN": {"moving_atoms_with_all_others_held": ["H283"], "harmonic_modes_per_cm": {"start": [788, 853, 2351], "top": [205, 1117, 2825], "end": [565, 1269, 2743]}, "note": "The top's unstable mode needs atoms that are held here, so it isn't among these, and the top's zero-point term keeps a mode too many.", "zero_point_energy_to_add_eV": {"barrier": {"H": 0.01, "D": 0.007}, "reverse_barrier": {"H": -0.027, "D": -0.019}, "reaction_energy": {"H": 0.036, "D": 0.026}}}, "electrons_in_HSE06": {"gap of 4H-SiC, eV": 3.13, "start": {"iao_charges": {"H283": -0.1, "Si171": 0.9, "C156": -1.09, "Si174": 1.29}, "hirshfeld_spins": {"C160": 0.3, "C181": 0.17, "Si145": 0.1, "Si176": 0.09}}, "top": {"iao_charges": {"H283": 0.14, "Si171": 0.89, "C156": -0.95, "Si174": 1.3}, "hirshfeld_spins": {"Si171": 0.55}, "localised orbitals over the valence edge of 4H-SiC": [{"eV": -0.37, "spin": "up", "filling": 1.0, "largest_shares": {"Si171": 0.35, "C153": 0.09, "C155": 0.08}}, {"eV": 2.0, "spin": "down", "filling": 0.0, "largest_shares": {"Si171": 0.46, "C153": 0.08, "C155": 0.07}}]}, "end": {"iao_charges": {"H283": 0.23, "Si171": 0.77, "C156": -0.99, "Si174": 1.36}, "hirshfeld_spins": {"Si171": 0.56}, "localised orbitals over the valence edge of 4H-SiC": [{"eV": 0.46, "spin": "up", "filling": 1.0, "largest_shares": {"Si171": 0.47, "C153": 0.08}}, {"eV": 2.82, "spin": "down", "filling": 0.0, "largest_shares": {"Si171": 0.42}}]}}, "ends_in_HSE06": {"start": [{"atom": "H283", "bonds_angstrom": {"Si171": 1.457}}, {"atom": "Si171", "bonds_angstrom": {"H283": 1.457, "C156": 1.878, "C153": 1.893, "C155": 1.901}, "bond_angles_degrees": [102.8, 108.0, 108.9, 111.6, 112.1, 113.4]}, {"atom": "C156", "bonds_angstrom": {"Si172": 1.869, "Si141": 1.874, "Si171": 1.878, "Si174": 1.881}, "bond_angles_degrees": [106.7, 108.7, 108.9, 109.3, 110.4, 112.8]}, {"atom": "Si174", "bonds_angstrom": {"O241": 1.651, "C156": 1.881, "C161": 1.901, "C162": 1.931}, "bond_angles_degrees": [103.1, 105.8, 106.7, 108.9, 111.7, 120.7]}], "end": [{"atom": "H283", "bonds_angstrom": {"C156": 1.11, "Si174": 1.736}, "bond_angles_degrees": [97.7]}, {"atom": "Si171", "bonds_angstrom": {"C153": 1.864, "C155": 1.896, "C156": 1.922}, "bond_angles_degrees": [105.2, 109.4, 114.6]}, {"atom": "C156", "bonds_angstrom": {"H283": 1.11, "Si172": 1.912, "Si171": 1.922, "Si141": 1.935}, "bond_angles_degrees": [79.5, 88.0, 107.8, 111.7, 112.6, 152.8]}, {"atom": "Si174", "bonds_angstrom": {"O241": 1.611, "H283": 1.736, "C162": 1.867, "C161": 1.881}, "bond_angles_degrees": [71.7, 109.1, 109.7, 111.7, 114.0, 127.1]}]}, "near_atoms_in_HSE06_angstrom": {"start": {"H283": [0.14, -1.1, 1.78], "C156": [0.76, 0.56, -0.28], "Si171": [0.31, -1.16, 0.33], "Si172": [-0.5, 1.81, 0.32], "C153": [-1.4, -1.71, -0.27], "Si141": [0.78, 0.57, -2.15], "C165": [-2.2, 1.31, -0.31], "Si179": [-2.62, -0.43, 0.28], "Si174": [2.43, 0.98, 0.47], "O225": [-0.45, 1.97, 1.96], "C124": [-0.93, 0.06, -2.78], "C155": [1.67, -2.38, -0.21], "Si138": [-1.37, -1.67, -2.18], "O241": [2.2, 0.69, 2.08], "O277": [-2.69, -0.32, 1.9], "C128": [2.07, -0.67, -2.75], "Si140": [1.64, -2.39, -2.12], "C161": [3.8, -0.18, -0.17], "O264": [1.33, -1.49, 3.51], "C162": [2.9, 2.74, -0.17], "Si173": [3.43, -1.93, 0.35], "Si220": [1.96, 0.01, 3.55], "Si168": [1.14, -4.04, 0.48], "O226": [0.86, -3.75, 2.09], "Si146": [3.77, -0.17, -2.11], "Si211": [1.28, -3.1, 3.53], "Si177": [-5.56, 0.29, 0.39], "Si169": [4.62, 3.27, 0.4]}, "top, those over 0.1 Å from the start": {"H283": [0.0, 0.0, 0.0], "C156": [0.78, 0.72, -0.32], "Si171": [0.3, -1.56, 0.54], "Si172": [-0.52, 1.93, 0.31], "O264": [1.22, -1.46, 3.37]}, "end, those over 0.1 Å from the start": {"H283": [1.75, 0.11, -0.53], "Si141": [0.73, 0.56, -2.24], "Si174": [2.62, 1.09, 0.6], "O264": [1.23, -1.45, 3.37]}}, "other_routes_in_r²SCAN": ["Its top lies 0.36 eV under the given one's, and in it Si176–C181 also forms."], "run_times": ["r²SCAN relaxation in our DFT code (282 atoms): 48 s on 16 vCPUs (AMD EPYC).", "r²SCAN single point with a search for lower states in our DFT code, 4 runs (282 atoms): 100 to 494 s each on 16 vCPUs (AMD EPYC, Intel Xeon).", "sketches of the reaction's routes from a model of springs: 3 s on 2 vCPUs (AMD EPYC).", "searches for saddles and their ends with a learned potential, and not DFT (282 atoms): 24 s on one shared H100.", "r²SCAN single point in our DFT code, 2 runs (282 atoms): 86 to 134 s each on 16 vCPUs (AMD EPYC, Intel Xeon).", "r²SCAN relaxation of a reaction's end in our DFT code, 4 runs (282 atoms): 204 to 258 s each on 16 vCPUs (AMD EPYC 9755, Intel Xeon 6975P-C).", "r²SCAN elastic band in our DFT code, 2 runs (282 atoms): 3,398 to 3,894 s each on 16 vCPUs (Intel Xeon 6975P-C).", "HSE06 relaxation in our DFT code (282 atoms): 221 s on 16 vCPUs (AMD EPYC).", "HSE06 single point with a search for lower states in our DFT code (282 atoms): 29 s on one H200.", "HSE06 relaxation of a reaction's end in our DFT code, 2 runs (282 atoms): 704 to 1,263 s each on 16 vCPUs (AMD EPYC, AMD EPYC 9755).", "HSE06 elastic band in our DFT code (282 atoms): 12,878 s on 32 vCPUs (Intel Xeon).", "HSE06 single point with a search for lower states in our DFT code, 3 runs (282 atoms): 34 to 35 s each on one H100.", "HISS single point with a search for lower states in our DFT code, 3 runs (282 atoms): 44 to 48 s each on one H100.", "HISS single point with a search for lower states in our DFT code (282 atoms): 53 s on one H200.", "r²SCAN displacements of hydrogen in our DFT code, 3 runs (282 atoms): 206 to 889 s each on 16 vCPUs (AMD EPYC, Intel Xeon)."]}